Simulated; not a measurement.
{"formula": "C8H6O5Pb", "space_group": "P2_1/c", "property": "refractive index and optical absorption", "method": {"name": "r²SCAN+rVV10 by independent particles, moved to HSE06's gap, without excitons, local fields, phonons or spin–orbit coupling", "program": "dft", "known_error": "In our tests on 54 crystals with direct gaps over 1.2 eV, it missed the refractive index measured below the gap by 3% on average, while Abbe numbers were about a quarter too high, and absorption near the edge was often only half the measured."}, "notes": ["Local fields, which are strong in a molecule or a molecular ion, would lower the index most along its bonds, and can halve the birefringence, though they hardly changed a carbonate's. If p, d or f levels of Pb form a band edge, spin–orbit coupling mixes them, which can brighten a weak or forbidden transition, though not one that parity forbids, and can shrink the spread between polarisations.", "The remaining notes are on the crystal's structure and ground state.", "The gap in r²SCAN+rVV10 is typically 20 to 30% too narrow, by our tests."], "structure": {"cell": {"a": 10.627, "b": 7.429, "c": 10.901, "beta": 109.09}, "sites": [["Pb", "4e", 0.0348, 0.0289, 0.2021], ["H", "4e", 0.0804, 0.0948, 0.589], ["H", "4e", 0.0741, 0.6362, 0.9808], ["H", "4e", 0.323, -0.0015, 0.2163], ["H", "4e", 0.3422, 0.72, 0.95], ["H", "4e", 0.4179, 0.2254, 0.4138], ["H", "4e", 0.4388, 0.5041, 0.1478], ["C", "4e", 0.2158, 0.1141, 0.9706], ["C", "4e", 0.2338, 0.6326, 0.2068], ["C", "4e", 0.3559, 0.1377, 0.057], ["C", "4e", 0.3766, 0.642, 0.29], ["C", "4e", 0.3959, 0.063, 0.181], ["C", "4e", 0.4164, 0.7211, 0.4133], ["C", "4e", 0.4501, 0.2193, 0.011], ["C", "4e", 0.4715, 0.5653, 0.2431], ["O", "4e", 0.0032, 0.1598, 0.5983], ["O", "4e", 0.1407, 0.0097, 0.0091], ["O", "4e", 0.1469, 0.7005, 0.2506], ["O", "4e", 0.1758, 0.1863, 0.8602], ["O", "4e", 0.2065, 0.5567, 0.0978]], "relaxed_in": "r²SCAN+rVV10", "starting_structure": "a measured one from the Crystallography Open Database"}, "values": {"refractive_index_at_long_wavelengths": 1.88, "electronic_permittivity": 3.54, "refractive_index_at_589_nm": 1.94, "refractive_index_at_589_nm_by_polarisation": {"along b": 1.75, "at 16° from c": 1.93, "at 35° from a": 2.12}, "birefringence_at_long_wavelengths": 0.316, "birefringence_at_589_nm": 0.374, "abbe_number": 19, "onset_of_direct_absorption_at_1_per_μm_eV": 4.18, "onset_above_band_gap_eV": 0.02, "onset_of_direct_absorption_at_10_per_μm_eV": 4.24, "direct_absorption_at_589_nm_per_μm": 0, "efficiency_of_an_ideal_solar_cell_0.5_μm_thick_by_direct_absorption_percent": 0.0}, "ground_state": {"method": "r²SCAN+rVV10", "program": "dft", "energy_above_hull_meV_per_atom": 134, "magnetic_order": "none"}, "notes_on_the_results": {"notes": ["Every transition is moved up by 0.74 eV, which makes the least direct gap 4.16 eV, as in HSE06. That is also its band gap.", "The transition across r²SCAN+rVV10's least direct gap, at Γ, is forbidden or nearly so: its Kane energy 2|p|²/m is under 0.01 eV. The first transition at that point whose mean Kane energy is 1 eV or more lies 0.12 eV higher. But absorption is strong just above that gap, so the transition across the least direct gap doesn't describe the edge.", "Some polarisation reaches 1 per μm at 4.17 eV, and at 4.28 eV all of them do, a spread of 0.12 eV. The first polarisation lies at 3° from a and the last along b, 90° apart.", "Up to 11 eV, the mean ε₂, smoothed by 0.1 eV, has peaks of 3.9 at 4.7 eV and 4.5 at 6.1 eV.", "The onsets share the error of HSE06's gap. In our tests on crystals other than halides to which it gave 4 to 6 eV, HSE06 missed 14 measured band gaps by 0.4 eV on average, nearly always too narrow, and 28 edges of absorption by as much, either way."]}, "run_times": {"this_property": ["HSE06 single point with band energies (80 atoms, 8 k-points, bands at 5 k-points): 38 s on 32 vCPUs (AMD EPYC).", "r²SCAN+rVV10 single point with independent-particle optics (80 atoms, 24 k-points, 12-point k-mesh for the optics, 359 bands, k·p interpolation between the k-points): 55 s on 16 vCPUs (AMD EPYC).", "r²SCAN+rVV10 single point with independent-particle optics (80 atoms, 24 k-points, 1 k-point for the optics, 112 empty bands): 40 s on 16 vCPUs (AMD EPYC).", "Together these used 46 vCPU-minutes."]}}